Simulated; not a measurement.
{"formula": "NaFe(SO4)F", "space_group": "C2/c", "property": "lattice thermal conductivity", "of": {"temperature_K": 300}, "method": {"name": "harmonic phonons by finite displacements in r²SCAN+U", "program": "Our DFT code for the forces and phonopy 4.13 for the interpolation, with our own scripts for the force constants and sums", "known_error": "In our tests of r²SCAN, 11 of 136 crystals with a measured structure had an imaginary mode, and in 7 crystals whose lowest mode was at 20i to 73i cm⁻¹, VASP's lay within 9 cm⁻¹ of it."}, "notes": ["Wavevectors q are in the reciprocal axes of the conventional cell. After ≡ comes the shortest equivalent one.", "The remaining notes are on the crystal's structure and ground state.", "In our tests on oxides, the gap in r²SCAN with a U missed measured ones by 0.5 eV on average, and was about as often too wide as too narrow.", "r²SCAN+U can choose the wrong magnetic order, or give one to a crystal that really has none."], "caution": "Some of these results are doubtful; see the notes after them.", "values": {"conductivity_W_per_m_K": null}, "structure": {"cell": {"a": 6.648, "b": 8.714, "c": 7.199, "beta": 113.34}, "sites": [["Na", "4e", 0, 0.3389, 0.25], ["Fe", "4a", 0, 0, 0], ["S", "4e", 0, 0.6814, 0.25], ["O", "8f", 0.1107, 0.2208, 0.6495], ["O", "8f", 0.1615, 0.419, 0.9031], ["F", "4e", 0, 0.0881, 0.25]], "relaxed_in": "r²SCAN+U (U = 2.5 eV on Fe)", "starting_structure": "a calculated one from the Materials Project"}, "ground_state": {"method": "r²SCAN+U", "program": "our DFT code", "energy_above_hull_meV_per_atom": 0, "magnetic_order": "antiferromagnetic"}, "notes_on_the_results": {"notes": ["No conductivity was calculated, since the Boltzmann equation needs every phonon to be real.", "There are imaginary modes at 3 of the 6 wavevectors that were calculated. The lowest calculated mode is 45i cm⁻¹ at the zone-boundary point q = (1, 0, 0) ≡ (0, 1, 0). It has 82% of its kinetic energy on Na and 12% on O, and moves the atoms mostly along c. Na moves furthest. So the crystal would distort at 0 K, unless zero-point motion prevents it. Heat can make such a structure stable, which harmonic phonons can't show."]}, "run_times": {"this_property": ["Our DFT code, r²SCAN+U single point, 121 runs (spin-polarised): from 16 s (32 atoms, 32 k-points) to 58 s (64 atoms, 16 k-points) on 16 vCPUs, summing to 70 min.", "Our DFT code, PBEsol+U single point, 2 runs (32 atoms, 24 k-points, spin-polarised): 18 to 20 s each on 4 vCPUs (AMD EPYC).", "Our DFT code, PBEsol+U single point (32 atoms, 120 k-points, spin-polarised): 21 s on 16 vCPUs (AMD EPYC).", "Our DFT code, PBEsol+U search for the lowest filling of the orbitals (32 atoms, 8 k-points, spin-polarised, light settings): 60 s on 4 vCPUs (AMD EPYC).", "Our DFT code, PBEsol+U relaxation (32 atoms, 24 k-points, spin-polarised, 6 steps): 21 s on 16 vCPUs (AMD EPYC).", "Our DFT code, PBEsol+U single point with band energies, 2 runs (32 atoms, 120 k-points, spin-polarised): 23 s (bands at 10 k-points) and 60 s (bands at 87 k-points) on 16 vCPUs.", "Our DFT code, PBEsol+U DFPT permittivity and Born charges with their ground state (32 atoms, 24 k-points, further k-points of its own for the field's response, spin-polarised): 2.4 min on 16 vCPUs (AMD EPYC).", "phonopy, phonon spectrum and thermal properties from given force constants (16 atoms): 7 s on 4 vCPUs (AMD EPYC).", "phonopy, phonon density of states from given force constants (16 atoms): 3 s on 4 vCPUs (AMD EPYC).", "Together these used 20 vCPU-hours."]}}